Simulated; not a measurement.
{"fragment": "Ni", "formula": "Ni", "covered_by": "Cl*, 6 in the cell, or 5.2 a nm²", "face": "NiSi₂(111)", "about": "Part of a network of reactions for the thermal atomic layer deposition of NiSi2 on itself. The slab was cut from the crystal at rev-vdW-DF2's lattice (a = 5.437 Å), and is 10.9 Å thick, with its lowest 50% of atoms held and Si outermost. In rev-vdW-DF2 it had the lowest surface energy of 18 endings of 9 low-index faces that aren't polar, each in its smallest cell, at chemical potentials midway between those of the film's equilibria with its two neighbouring solids. In rev-vdW-DF2's tests of this slab with Cl, CO and an adatom, a finer k-mesh than the energies' moved an energy of adsorption by up to 0.02 eV (2.5%), a wider cell (where the site was the same) by 0.009 eV (1.1%), and more held layers by 0.01 eV (1.2%), where the percentages are of those energies' mean size.", "method": "Plane-wave PAW DFT in our DFT code. rev-vdW-DF2 made the structures and vibrations, from starts that learned potentials proposed, and r²SCAN+rVV10, optB88-vdW and RPBE are single points on those structures. optB88-vdW is close kin to rev-vdW-DF2, so their agreement shows little. RPBE has no dispersion, so it binds large fragments too weakly, to the slab and to each other. A star marks what is adsorbed. Energies are electronic, with no zero-point energy unless they say so. PET-MAD ran with D3 dispersion. The slab is Ni36Si72, with its lowest 54 atoms held, in a cell of 1.15 nm² by 27.5 Å, with a dipole correction. Its k-mesh is 2×2 shifted for structures and 3×3 shifted for energies, which are extrapolated from a Gaussian smearing of 0.2 eV. Each energy had a search for lower electronic states. rev-vdW-DF2's also tested for a magnet, and the other methods have spin only where it found one. In a bond or a structure the slab's atoms are marked (s) and the layer's (l), and z is from the slab's highest atom under the layer alone. Atoms count as bonded within 1.22 times the sum of their covalent radii plus 0.1 Å, and hollows of different stacking aren't told apart. Wavenumbers are with the slab held still, so by the reduced mass the stretch of a bond to one of its atoms is too low, by up to about half where that atom is much the lighter. The layer is held still too, so the stretch of a heavy atom's bond to one of its light atoms can be several times too low. The layer's copies are spectators, and whatever the equation names is added to them. Every structure has that same count, which stay whole on the slab but are arranged anew, and its energy is taken against the layer alone, as its own search arranged it, which needn't be the lowest way. What is added can squeeze the spectators into the rest of a small cell, which can cost more than on a wide face at this coverage. Only a metal atom that is added, bare or in a complex, may bond to spectators, and not if one of its ligands is their like. Any other bond to one counts as another species, and so as another step. Whether such a layer would form, or last at a process's temperature, isn't tested here.", "the_layer_alone_in_rev-vdW-DF2": {"copies_by_their_bonds": {"Cl to 1 Si": 6}}, "known_errors": ["Against 9 binding energies of H, O and small molecules on Ru, Rh and Ir, derived from measurements, the mean absolute error was 0.33 eV (29% of the mean size) in rev-vdW-DF2, 0.49 (43%) in r²SCAN+rVV10, 0.33 (29%) in optB88-vdW and 0.29 (25%) in RPBE. In rev-vdW-DF2, all of them were too strong. RPBE's error is mostly that of NH₃ and two alkanes, which it binds too weakly or not at all. In rev-vdW-DF2, 7 differences between them of over 0.2 eV (0.61 on average) were 25% off, and 100% had the right sign. So rev-vdW-DF2 missed our pass mark (0.2 eV and 25%, with differences under 50% off and 85% right in sign). Trends between faces are barely tested. No measured case had a halogen, a precursor or a large ligand, or was on Mo or a compound.", "That check is of clean faces. Among spectators only two values were checked, water's binding among O on Ru and CO's barrier to burning among O on Rh (with 0.44 of a layer, against the measured 0.5), and the mean absolute error was 0.18 eV (20% of the mean size) in rev-vdW-DF2, 0.33 (37%) in r²SCAN+rVV10, 0.18 (21%) in optB88-vdW and 0.27 (30%) in RPBE. These are too few for a pass.", "A lower arrangement may exist. A fragment that is no step's reactant has seldom had such a start.", "Of 161 random states and tops on covered faces, a search twice as long from another seed found one lower by over 0.1 eV for 29 (18%), by 1.12 eV at most, and only a higher one for 25. It found one for 1 of the 2 that had none.", "In 14 random cases with no spin in the narrower cells, VASP's r²SCAN+rVV10 gave the saddles' heights over their two ends within 0.008 eV of this program's on average (1.0% of their mean size), and 0.04 eV at worst."], "search": "The learned potential PET-MAD relaxed 65 starts, and then 32 changes to the lowest. Another learned potential relaxed the lowest again. DFT relaxed 2 of the proposed structures.", "reaction": "Ni(solid) → Ni*", "its_energy_eV": {"covered": {"rev-vdW-DF2": -0.49, "r²SCAN+rVV10": -0.55, "optB88-vdW": -0.44, "RPBE": -0.6, "range": "0.16 eV, 31% of their mean size (0.11 eV without RPBE)", "signs": "agree"}, "clean": {"rev-vdW-DF2": -0.28, "r²SCAN+rVV10": -0.28, "optB88-vdW": -0.23, "RPBE": -0.4}}, "rise_from_the_clean_face_eV": {"rev-vdW-DF2": -0.21, "r²SCAN+rVV10": -0.26, "optB88-vdW": -0.21, "RPBE": -0.2, "range": "0.06 eV, 27% of their mean size (0.05 eV without RPBE)", "signs": "agree"}, "in_rev-vdW-DF2": {"bonded": "Ni to 3 Ni and 4 Si", "bonded_on_the_clean_face": "Ni to 3 Ni and 4 Si", "bonds_to_the_slab_Å": {"Ni1–Si(s)": [2.19, 2.3, 2.3, 2.3], "Ni1–Ni(s)": [2.57, 2.57, 2.57]}, "bader_charge_e": -0.26, "work_function_eV": {"the_layer_alone": 5.64, "with_it": 5.6}, "wavenumbers_cm-1": "199 200 218", "to_the_nearest_spectators_Å": ["Ni1–Cl(l) 4.67", "Ni1–Cl(l) 4.67", "Ni1–Cl(l) 4.67"], "structure_Å": "Ni1 0.00 0.00 0.46; Si(s) 0.00 0.00 -1.74; Ni(s) -1.91 -1.10 -0.85; Ni(s) 0.00 2.21 -0.85; Ni(s) 1.91 -1.10 -0.86; Si(s) 1.96 1.13 0.03; Si(s) -1.96 1.13 0.03; Si(s) 0.00 -2.26 0.03; Cl(l) 3.80 -2.19 2.06; Cl(l) -3.80 -2.19 2.06; Cl(l) 0.00 4.39 2.06"}, "run_times": ["a search for a fragment's layers with the learned potential PET-MAD (126 atoms): 3,204 s on 16 vCPUs (AMD EPYC).", "anneals by molecular dynamics, and relaxations with a learned potential, and not DFT (114 atoms): 96 s on one shared H100.", "relaxations with a learned potential, and not DFT, 2 runs (114 to 115 atoms): 1 s each on one shared H100.", "rev-vdW-DF2 relaxation of a slab in our DFT code, 6 runs (114 to 115 atoms): 76 to 240 s each on 16 vCPUs (AMD EPYC, Intel Xeon).", "rev-vdW-DF2 single point on a slab in our DFT code, with a search for lower electronic states, 3 runs (114 to 115 atoms): 34 to 1,128 s each on 16 vCPUs (AMD EPYC, Intel Xeon).", "a search for a fragment's poses with the learned potential PET-MAD (109 atoms): 144 s on 16 vCPUs (AMD EPYC).", "a search for a fragment's poses among spectators with the learned potential PET-MAD (115 atoms): 257 s on 16 vCPUs (AMD EPYC).", "r²SCAN+rVV10 single point on a slab in our DFT code, with a search for lower electronic states, 2 runs (114 to 115 atoms): 177 to 238 s each on 16 vCPUs (AMD EPYC).", "optB88-vdW single point on a slab in our DFT code, with a search for lower electronic states, 2 runs (114 to 115 atoms): 75 to 172 s each on 16 vCPUs (AMD EPYC, Intel Xeon).", "RPBE single point on a slab in our DFT code, with a search for lower electronic states, 2 runs (114 to 115 atoms): 59 to 127 s each on 16 vCPUs (AMD EPYC, Intel Xeon).", "rev-vdW-DF2 force constants of an adsorbate by finite differences in our DFT code (115 atoms): 128 s on 16 vCPUs (AMD EPYC)."]}